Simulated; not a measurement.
{"formula": "C7H7Cl2N", "space_group": "P2_1/c", "property": "refractive index and optical absorption", "method": {"name": "r²SCAN+rVV10 by independent particles, moved to HSE06's gap, without excitons, local fields, phonons or spin–orbit coupling", "program": "dft", "known_error": "In our tests on three crystals of molecules or rare-gas atoms the refractive index was 6 to 9% too high, partly because their relaxed cells are denser than the measured ones."}, "notes": ["Local fields, which are strong in a molecule or a molecular ion, would lower the index most along its bonds, and can halve the birefringence.", "The onsets rest on HSE06's gap, which is too narrow in such crystals, and leave out excitons, which lower a real edge and so take back much of that error, or reverse it. In our two tests, that gap lay 0.3 and 0.4 eV above the measured edge of absorption.", "Coordinates of k are in the reciprocal axes of the conventional cell.", "The remaining notes are on the crystal's structure and ground state.", "In a crystal of molecules, the gap in r²SCAN+rVV10 was typically 35 to 45% narrower than by G₀W₀ in our tests."], "values": {"refractive_index_at_long_wavelengths": 1.76, "electronic_permittivity": 3.11, "refractive_index_at_589_nm": 1.8, "refractive_index_at_589_nm_by_polarisation": {"at 7° from c": 1.67, "along b": 1.82, "nearly perpendicular to the bc plane": 1.9}, "birefringence_at_long_wavelengths": 0.202, "birefringence_at_589_nm": 0.23, "abbe_number": 30, "onset_of_direct_absorption_at_1_per_μm_eV": 5.19, "onset_above_band_gap_eV": 0.14, "onset_of_direct_absorption_at_10_per_μm_eV": 5.29, "direct_absorption_at_589_nm_per_μm": 0, "efficiency_of_an_ideal_solar_cell_0.5_μm_thick_by_direct_absorption_percent": 0.0}, "structure": {"cell": {"a": 8.92, "b": 11.989, "c": 7.368, "beta": 113.42}, "sites": [["C", "4e", 0.0498, 0.1231, 0.362], ["C", "4e", 0.0687, 0.6983, 0.6323], ["C", "4e", 0.0798, 0.6856, 0.1345], ["C", "4e", 0.1862, 0.1786, 0.3618], ["C", "4e", 0.1868, 0.2052, 0.8637], ["C", "4e", 0.2065, 0.6281, 0.6306], ["C", "4e", 0.3319, 0.1425, 0.8657], ["H", "4e", 0.0439, 0.0327, 0.3562], ["H", "4e", 0.1644, 0.5469, 0.5633], ["H", "4e", 0.1885, 0.6462, 0.1327], ["H", "4e", 0.2775, 0.6703, 0.5605], ["H", "4e", 0.2902, 0.1331, 0.3592], ["H", "4e", 0.2993, 0.06, 0.8004], ["H", "4e", 0.4003, 0.1888, 0.7969], ["N", "4e", 0.062, 0.1443, 0.8664], ["Cl", "4e", 0.3499, 0.6004, 0.8832], ["Cl", "4e", 0.4732, 0.1188, 0.1203]], "relaxed_in": "r²SCAN+rVV10", "starting_structure": "a measured one from the Crystallography Open Database"}, "ground_state": {"method": "r²SCAN+rVV10", "program": "dft", "energy_above_hull_meV_per_atom": 250, "magnetic_order": "none"}, "notes_on_the_results": {"notes": ["Every transition is moved up by 1.07 eV, which makes the least direct gap 5.11 eV, as in HSE06. The band gap in HSE06 is 5.06 eV, and without phonons nothing is absorbed between the two.", "The transition across r²SCAN+rVV10's least direct gap, at a point near k = (0.54, 0.06, −0.24), is forbidden or nearly so: its Kane energy 2|p|²/m is under 0.01 eV. The first transition at that point whose mean Kane energy is 1 eV or more lies 0.26 eV higher.", "Some polarisation reaches 1 per μm at 5.16 eV, and at 5.29 eV all of them do, a spread of 0.13 eV. The first polarisation lies at 40° from a and the last at 5° from c, 78° apart.", "Up to 12 eV, the mean ε₂, smoothed by 0.1 eV, has 5 peaks, of which the lowest in energy and the most prominent are 4.9 at 5.6 eV, 2.7 at 6.8 eV, 1.5 at 8.7 eV and 2.9 at 11.4 eV."]}, "run_times": {"this_property": ["HSE06 single point with band energies (68 atoms, 8 k-points, bands at 6 k-points): 35 s on 32 vCPUs (Intel Xeon).", "r²SCAN+rVV10 single point with independent-particle optics (68 atoms, 24 k-points, 278 bands, k·p interpolation between the k-points): 83 s on 16 vCPUs (Intel Xeon).", "r²SCAN+rVV10 single point with independent-particle optics (68 atoms, 24 k-points, 1 k-point for the optics, 105 empty bands): 25 s on 16 vCPUs (Intel Xeon).", "Together these used 47 vCPU-minutes."]}}